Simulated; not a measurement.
{"subject": "Diffusion of one Mo adatom at a close-packed step of Pd(100)", "series": ["Adatoms at a close-packed step of Pd(100), in which the adatom changes", "Mo adatoms at a close-packed step of metals' fcc (100) faces, in which the substrate's metal changes"], "substrate": "The cell has Pd₈₀ and one adatom, in 10.96 × 12.56 Å at 84°, and is 23.5 Å high. It was cut from the fcc crystal (a = 3.875 Å in PBEsol), with close-packed rows along x, and its lowest 40 atoms are held. The slab is the vicinal (9 1 1) face, whose straight steps have no kinks and lie only four or five rows apart. The clean slab was relaxed in each semilocal method, also from one random shake, which found nothing lower by over 0.02 eV. No other reconstruction was tried, whatever the real face does.", "method": {"PBEsol": "Plane-wave PAW in the DFT code, with a cutoff of 420 eV (the middle of a smooth one), 3 × 3 k-points centred on Γ, Gaussian smearing of 0.15 eV extrapolated to zero, and a dipole correction. Spin is collinear, with a free moment. Each site and saddle is converged to 0.03 eV/Å on DFT's own forces, and each saddle's DFT curvature along its path is negative or nearly zero, unless a doubt says otherwise. Forces had an SCF tolerance of 1e-6 eV an atom, which is looser than the default. Each energy had the default, and the program's search for lower electronic states. In a magnetic slab that search keeps the order of the slab's moments.", "r²SCAN+rVV10": "Converged in the same way at its own lattice constant (+0.4%), with a cutoff of 450 eV. Its points began at PBEsol's, and it had no search of its own for other sites or paths.", "RPBE": "Converged in the same way at its own lattice constant (+2.7%), with a cutoff of 420 eV. PBEsol's points didn't give its barriers, so it had a search of its own, from those paths.", "search": "The learned potential PET-MAD-S v1.6.0, corrected to this case's 36 PBEsol points, proposed the structures. From 20 unlike places it found 2 sites and traced 4 paths between sites, and 1 exchange with one surface atom, of which DFT followed the lowest if it came within about 0.6 eV of the hops. Every energy here is DFT's, but which sites a saddle joins, and the stability of each point in other directions, rest on that corrected potential.", "left_out": "The energies have no zero-point or thermal part, and no spin–orbit coupling. The cell is neutral, and the surface has no defects but those named."}, "known_errors": ["Against 5 measured barriers along steps, r²SCAN+rVV10's median error is 35% (0.27 eV), and against 10 measured Ehrlich–Schwoebel barriers it is 0.15 eV (120% of their mean size), with 0.68 eV the worst. PBEsol's are 39% and 136%, and RPBE's 30% and 98%. Always guessing the median measured value would err by 18% and 0.05 eV (44%), so both miss our marks. It was noticed afterwards that one measured descent probably counts from a trap at the step's brink. Counted so, r²SCAN+rVV10's median error falls to 0.10 eV (85%), which still misses. Real steps have kinks, at which descent can be easier. On flat faces, mostly of metals, r²SCAN+rVV10's barriers have a median error of 26% against 87 measurements, which misses our mark of 20%.", "Against 26 measured adsorption energies of metal atoms, nearly all on metals, r²SCAN+rVV10's median error is 26% (0.53 eV; always guessing the measured median gives 15%), and it binds too strongly in 21. That misses our mark of 10%.", "A harder search from other starts, begun on another potential, was made for 7 random cases of this sort (1 slower one had not ended, and may do worse). It changed none of 27 barriers by over 0.03 eV, and 1 more had a value in only one of the searches. Rearranged structures are only met by chance, and it met one over 0.1 eV below the usual search's lowest in none of those cases.", "In 4 random cases at steps, one more layer with a finer k-mesh and more vacuum changed barriers by a mean of 0.02 eV (4% of their mean size) and at most 0.05 eV, and adsorption energies by a mean of 0.01 eV (1% or less of their mean size) and at most 0.01 eV. It changed one case's Ehrlich–Schwoebel barriers by more, from +0.09 to -0.06 eV by a hop, and from -0.07 to -0.16 by exchange. Wider terraces weren't tried. "], "meanings": "An adsorption energy is from the clean slab and the free atom, and is negative where the atom binds. The terrace's hop runs along the step, between the first and second rows behind the edge's own. A barrier for descending counts from the lowest site at the brink, or from the terrace's if the brink has none. An Ehrlich–Schwoebel barrier is the descent's saddle less that of the terrace's hop. In an exchange the adatom takes the place of an atom of the edge, and pushes it out to the step's foot. Exchange on the terrace and along the foot isn't covered, though on some (100) faces it is the terrace's easier move.", "doubts": ["Some of these results are doubtful; see the notes after them."], "energies_eV": {"barrier for hopping on the terrace": {"RPBE": 1.439}, "barrier for hopping along the step's foot": {"PBEsol": 1.036, "r²SCAN+rVV10": 0.891, "RPBE": 0.918}, "energy at the step's foot, from the terrace": {"r²SCAN+rVV10": -0.514, "RPBE": -0.428}, "adsorption energy at the step's foot": {"PBEsol": -6.207, "r²SCAN+rVV10": -4.996, "RPBE": -4.634}, "adsorption energy in the rearranged structure": {"PBEsol": -7.504}}, "not_found": ["The barrier for hopping on the terrace isn't given in PBEsol and r²SCAN+rVV10, as PBEsol's lowest route runs below the site from which it starts, by 0.29 eV on the corrected potential, so the atom may be trapped on the way. That route's top lies 0.10 and 0.20 eV above the site.", "Nor is any Ehrlich–Schwoebel barrier given in PBEsol and r²SCAN+rVV10, as those count from the terrace's saddle.", "The barrier for descending by a hop isn't given in RPBE, as RPBE's lowest route misses PBEsol's saddle, though it converged that at 1.49 eV. That route's top lies 1.91 eV above the site.", "The barrier for descending by a hop isn't given in PBEsol, as the route's top is only a move on the terrace.", "The barrier for descending by a hop isn't given in r²SCAN+rVV10, as the route's top is only a move on the terrace.", "The barrier for descending by exchange isn't given in PBEsol, as the route's top is only a move on the terrace.", "The barrier for descending by exchange isn't given in r²SCAN+rVV10, as the route's top is only a move on the terrace.", "The barrier for descending by exchange isn't given in RPBE, as its search took another, lower route than the leading method's, which wasn't confirmed."], "agreement_between_methods": ["The barrier for hopping along the step's foot spans 0.145 eV among these 3 methods, or 15% of their mean size.", "The adsorption energy at the step's foot spans 1.573 eV among these 3 methods, or 30% of their mean size.", "They agree on the sign of each energy that more than one of them gives."], "sites_and_saddles_in_PBEsol": {"terrace site": {"nearest_neighbours_A": "2 Pd at 2.33, 2 Pd at 2.34, 1 Pd at 2.59", "distance_beyond_the_edge's_row_A": -4.04, "height_over_the_edge's_row_A": 0.96, "most_displaced_atom_of_the_slab": "Pd, by 0.32 Å", "adatom's_Bader_charge_e": 0.89, "adatom's_Hirshfeld_moment_muB": 0.0, "change_in_the_work_function_eV": -0.25, "atoms_around_the_adatom_A": "Mo 0.00 0.00 0.00; Pd -1.55 -1.45 -0.97; Pd -1.52 1.69 -0.52; Pd 1.58 -1.43 -0.97; Pd 1.56 1.66 -0.52; Pd 0.02 0.38 -2.56; Pd -2.69 0.42 -2.71; Pd 0.02 -2.28 -3.13; Pd 2.73 0.41 -2.72; Pd 0.02 3.12 -2.34"}, "saddle on the terrace, whose barrier isn't given": {"energy_over_the_terrace_site_eV": 0.097, "nearest_neighbours_A": "1 Pd at 2.29, 1 Pd at 2.30, 1 Pd at 2.39, 1 Pd at 2.40, 1 Pd at 2.42", "distance_beyond_the_edge's_row_A": -4.01, "height_over_the_edge's_row_A": 0.61, "most_displaced_atom_of_the_slab": "Pd, by 0.66 Å", "adatom's_Bader_charge_e": 0.95, "adatom's_Hirshfeld_moment_muB": 0.0, "change_in_the_work_function_eV": -0.08, "adatom's_rough_share_of_the_motion_along_the_path": 0.48, "atoms_around_the_adatom_A": "Mo 0.00 0.00 0.00; Pd 1.33 1.87 0.01; Pd 1.37 -1.77 -0.51; Pd -1.84 1.51 -0.20; Pd -1.83 -1.42 -0.62; Pd -0.35 0.34 -2.37; Pd 2.31 0.32 -2.27; Pd -0.31 3.04 -1.94; Pd -0.32 -2.35 -2.74; Pd -3.07 0.34 -2.40; Pd 3.88 1.39 -0.31; Pd 3.90 -1.29 -0.71"}, "saddle of a hop on the terrace, whose barrier isn't given": {"energy_over_the_terrace_site_eV": 1.807, "nearest_neighbours_A": "2 Pd at 2.26", "distance_beyond_the_edge's_row_A": -2.68, "height_over_the_edge's_row_A": 1.53, "most_displaced_atom_of_the_slab": "Pd, by 0.29 Å", "adatom's_Bader_charge_e": 0.75, "adatom's_Hirshfeld_moment_muB": -1.86, "cell's_moment_muB": 1.36, "change_in_the_work_function_eV": -0.43, "adatom's_rough_share_of_the_motion_along_the_path": 0.9, "atoms_around_the_adatom_A": "Mo 0.00 0.00 0.00; Pd -1.65 0.22 -1.53; Pd 1.65 0.23 -1.53; Pd -1.36 2.79 -0.98; Pd 1.37 2.80 -0.99; Pd 1.36 -2.44 -1.74; Pd -1.37 -2.45 -1.75; Pd 0.00 -0.83 -3.48; Pd 0.00 1.87 -3.10"}, "site at the step's foot": {"nearest_neighbours_A": "2 Pd at 2.39, 2 Pd at 2.44, 1 Pd at 2.53", "distance_beyond_the_edge's_row_A": 2.7, "height_over_the_edge's_row_A": -0.39, "most_displaced_atom_of_the_slab": "Pd, by 0.22 Å", "adatom's_Bader_charge_e": 0.93, "adatom's_Hirshfeld_moment_muB": -0.44, "cell's_moment_muB": 0.42, "change_in_the_work_function_eV": -0.21, "atoms_around_the_adatom_A": "Mo 0.00 0.00 0.00; Pd 1.49 -0.99 -1.59; Pd -1.48 -0.99 -1.59; Pd -1.41 1.71 -1.04; Pd 1.40 1.71 -1.03; Pd 0.00 -2.53 0.06; Pd 0.00 0.64 -3.27; Pd -2.77 -2.76 0.02; Pd 2.77 -2.76 0.02"}, "saddle along the step's foot": {"energy_over_the_terrace_site_eV": 0.541, "nearest_neighbours_A": "1 Pd at 2.27, 1 Pd at 2.46, 2 Pd at 2.48", "distance_beyond_the_edge's_row_A": 2.21, "height_over_the_edge's_row_A": -0.04, "most_displaced_atom_of_the_slab": "Pd, by 0.42 Å", "adatom's_Bader_charge_e": 0.88, "adatom's_Hirshfeld_moment_muB": -0.73, "cell's_moment_muB": 0.99, "change_in_the_work_function_eV": -0.2, "adatom's_rough_share_of_the_motion_along_the_path": 0.68, "atoms_around_the_adatom_A": "Mo 0.00 0.00 0.00; Pd -0.01 -0.55 -2.20; Pd 0.00 2.12 -1.25; Pd 1.38 -2.05 -0.18; Pd -1.38 -2.05 -0.18; Pd 2.71 -0.36 -1.75; Pd -2.72 -0.36 -1.75; Pd 2.73 2.29 -1.40; Pd -2.74 2.29 -1.41; Pd -0.01 -3.22 -2.32; Pd 1.39 1.21 -3.57; Pd -1.40 1.21 -3.57"}, "rearranged structure": {"energy_over_the_terrace_site_eV": -1.792, "nearest_neighbours_A": "1 Pd at 2.49, 1 Pd at 2.54, 1 Pd at 2.58, 2 Pd at 2.60, 1 Pd at 2.61, 1 Pd at 2.64, 1 Pd at 2.66, 1 Pd at 2.68", "distance_beyond_the_edge's_row_A": 4.14, "height_over_the_edge's_row_A": -2.0, "most_displaced_atom_of_the_slab": "Pd, by 2.42 Å, with its neighbours 1 Mo at 2.49, 1 Pd at 2.59, 1 Pd at 2.67, 1 Pd at 2.74 Å", "adatom's_Bader_charge_e": 1.07, "adatom's_Hirshfeld_moment_muB": 0.0, "change_in_the_work_function_eV": -0.12, "atoms_around_the_adatom_A": "Mo 0.00 0.00 0.00; Pd -1.08 -1.45 1.72; Pd -1.32 -1.04 -1.90; Pd -1.31 1.64 -1.50; Pd 2.59 0.03 0.27; Pd 1.42 -1.03 -1.92; Pd 0.05 2.54 0.63; Pd 1.41 1.64 -1.51; Pd 0.14 -2.64 -0.23; Pd -2.67 0.10 0.24; Pd 0.05 0.60 -3.64; Pd -2.70 -2.61 -0.16; Pd 2.83 -2.63 -0.15; Pd -2.70 2.76 0.61; Pd 2.80 2.73 0.62"}}, "clean_surface": {"work_function_eV": {"PBEsol": 5.15, "r²SCAN+rVV10": 5.07, "RPBE": 4.82}, "largest_Hirshfeld_moment_of_an_atom_muB": {"PBEsol": 0.0, "r²SCAN+rVV10": 0.48, "RPBE": 0.33}}, "free_atom": {"moment_muB": {"PBEsol": 6.0, "r²SCAN+rVV10": 6.0, "RPBE": 6.0}}, "notes_on_the_results": {"doubts": ["The search met a structure in which the atom has gone beneath the surface, or displaced or reacted with its atoms, and which is 1.30 eV lower in PBEsol and 1.11 eV lower in RPBE. So any barriers are those of a metastable adatom, and the barrier to that structure, which wasn't calculated, may be lower.", "In PBEsol and RPBE a path between sites leads down into a rearranged structure, on the corrected potential. It wasn't counted as a hop, so the atom may well sink or react before it hops, and no rates are given.", "For the rearranged structure, the program warned in RPBE that it couldn't confirm the electronic state as the lowest.", "The clean slab is magnetic in r²SCAN+rVV10 (up to 0.48 μB on an atom) and RPBE (up to 0.33 μB on an atom), but not in PBEsol. That magnetism may be an error of the functional, which its values then carry."]}, "run_times": ["r²SCAN+rVV10 relaxation of a bulk metal in the DFT code (1 atoms): 9 s on 8 vCPUs (AMD EPYC).", "r²SCAN+rVV10 relaxation of a clean slab (80 atoms): 90 s on one H100.", "PBEsol relaxation of a bulk metal in the DFT code (1 atoms): 7 s on 8 vCPUs (AMD EPYC).", "PBEsol relaxation of a clean slab, 2 runs (80 atoms): 15 to 28 s each on one H100.", "search for sites and paths on the learned potential PET-MAD-S v1.6.0 (81 atoms): 600 s on 8 vCPUs (Intel Xeon).", "PBEsol single points that steer the search in the DFT code, 7 runs (81 atoms): 15 to 22 s each on one H100.", "search for sites and paths on the learned potential PET-MAD-S v1.6.0, corrected to the DFT points so far, 21 runs (81 atoms): 207 to 1,753 s each on 8 vCPUs (AMD EPYC, Intel Xeon).", "PBEsol points that settle a minimum, and its search for lower states, in the DFT code, 3 runs (81 atoms): 46 to 55 s each on one H100.", "PBEsol points that settle a saddle, and its search for lower states, in the DFT code, 5 runs (81 atoms): 44 to 57 s each on one H100.", "PBEsol single point of a clean slab, with the search for lower states, in the DFT code (80 atoms): 31 s on one H100.", "PBEsol states of a free atom in the DFT code (1 atoms): 10 s on 8 vCPUs (AMD EPYC).", "PBEsol single points for the adatom's vibrations in the DFT code, 5 runs (81 atoms): 24 to 48 s each on one H100.", "r²SCAN+rVV10 single point of a clean slab, with the search for lower states, in the DFT code (80 atoms): 29 s on one H100.", "r²SCAN+rVV10 states of a free atom in the DFT code (1 atoms): 25 s on 8 vCPUs (AMD EPYC).", "r²SCAN+rVV10 points that settle a minimum, and its search for lower states, in the DFT code, 2 runs (81 atoms): 57 to 91 s each on one H100.", "r²SCAN+rVV10 points that settle a saddle, and its search for lower states, in the DFT code, 5 runs (81 atoms): 62 to 87 s each on one H100.", "RPBE relaxation of a bulk metal in the DFT code (1 atoms): 12 s on 8 vCPUs (AMD EPYC).", "RPBE relaxation of a clean slab, 2 runs (80 atoms): 16 to 27 s each on one H100.", "RPBE single point of a clean slab, with the search for lower states, in the DFT code (80 atoms): 23 s on one H100.", "RPBE states of a free atom in the DFT code (1 atoms): 9 s on 8 vCPUs (AMD EPYC).", "RPBE points that settle a minimum, and its search for lower states, in the DFT code, 12 runs (81 atoms): 42 to 129 s each on one H100.", "RPBE points that settle a saddle, and its search for lower states, in the DFT code, 9 runs (81 atoms): 41 to 138 s each on one H100.", "RPBE single points that steer the search in the DFT code, 4 runs (81 atoms): 25 to 30 s each on one H100."]}